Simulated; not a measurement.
{"formula": "LiZrCl4", "space_group": "P2/m", "property": "band gap", "method": {"name": "HSE06, without phonons or spin–orbit coupling", "program": "dft", "known_error": "In our tests HSE06 left no gap in two magnets that are measured to have one of about 1 eV or more."}, "notes": ["The calculation keeps the crystal's symmetry, so it could miss a gap that needs orbitals or charges to order, or atoms to pair.", "The remaining notes are on the crystal's structure and ground state.", "Without a U, r²SCAN+rVV10 can turn an insulating oxide or halide with moments into a metal.", "r²SCAN+rVV10 can give a metal moments that are too large, or that the real one lacks, and can choose the wrong order."], "caution": "The crystal's structure or ground state is in some doubt; see the notes after the results.", "values": {"band_gap_eV": 0.0}, "structure": {"cell": {"a": 6.455, "b": 3.418, "c": 6.015, "beta": 88.49}, "sites": [["Li", "1a", 0, 0, 0], ["Zr", "1e", 0.5, 0.5, 0], ["Cl", "2m", 0.33, 0, 0.7404], ["Cl", "2n", 0.1734, 0.5, 0.2287]], "relaxed_in": "r²SCAN+rVV10", "starting_structure": "a calculated one from the Alexandria database"}, "ground_state": {"method": "r²SCAN+rVV10", "program": "dft", "energy_above_hull_meV_per_atom": 46, "band_gap_eV": 0.0, "magnetic_order": "ferromagnetic", "kind_of_order_is_decided_in_this_method": false}, "notes_on_the_results": {"notes": ["Neither spin has a gap at the Fermi level in HSE06.", "The remaining notes are on the crystal's structure and ground state.", "The magnetic order is undecided, since the lowest states are too close to rank with confidence."]}, "run_times": {"this_property": ["HSE06 single point with band energies (6 atoms, 108 k-points, bands at 7 k-points, spin-polarised): 30 s on 16 vCPUs (Intel Xeon)."]}}